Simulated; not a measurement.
{"formula": "Hf2ZrNi4Bi2Sb2", "space_group": "I-42m", "property": "Seebeck coefficient against doping and temperature", "of": {"carriers": "holes"}, "method": {"name": "Boltzmann equation at a constant relaxation time, on HSE06's bands with spin–orbit coupling, as our own script fitted them to its levels and r²SCAN's", "program": "The DFT code and BoltzTraP2 26.3.1", "known_error": "In our tests on 16 doped crystals with gaps under 1 eV in r²SCAN, it missed 66 measured coefficients by 20 μV/K in the median, and nine in ten by under 70."}, "notes": ["BoltzTraP2 interpolated the bands from 234 k-points that symmetry leaves distinct, and misses further points near the edges by about 2 meV.", "In an intermetallic compound of a transition metal, HSE06 can make the gap far too wide.", "Each mass is that of one parabolic band with as many holes and the same conductivity or Seebeck coefficient. Those are of the holes alone, and count the undoped crystal's own among them.", "While one sign of carrier conducts, the coefficient depends on how the relaxation time changes with energy, and not on its length. The second set of values has scattering in proportion to the density of states, which in doped crystals missed measurements by more, nearly always falling short, and sometimes had the wrong sign.", "Doping only moves the Fermi level in the static crystal's bands, which is crude at 10²¹ per cm³. Phonon drag and polarons are left out, and whether the crystal can be so doped or so heated isn't calculated.", "The remaining notes are on the crystal's structure and ground state.", "Without spin–orbit coupling, the gap in r²SCAN of a compound of Pb, Bi or Po can be far wider than the real one, as it is in PbTe and Bi₂Te₃."], "caution": "Some of these results are doubtful; see the notes after them.", "values": {"net_doping_per_cm3": [1e+18, 1e+19, 1e+20, 1e+21], "seebeck_coefficient_microvolt_per_K": {"300 K": [524, 326, 133, 46], "600 K": [531, 401, 209, 82], "900 K": [41, 346, 266, 115]}, "seebeck_coefficient_with_scattering_by_density_of_states_microvolt_per_K": {"300 K": [498, 303, 118, -12], "600 K": [490, 361, 164, -2], "900 K": [62, 303, 201, 27]}, "seebeck_coefficient_by_axis_microvolt_per_K": {"a": {"300 K": [525, 327, 133, 37], "600 K": [552, 397, 203, 69], "900 K": [160, 374, 255, 99]}, "c": {"300 K": [474, 280, 136, 113], "600 K": [14, 568, 410, 176], "900 K": [-399, 60, 430, 209]}}, "conductivity_over_relaxation_time_1e18_per_ohm_m_s": {"300 K": [0.049, 0.49, 4.8, 35], "600 K": [0.05, 0.45, 4.4, 32], "900 K": [0.28, 0.48, 3.8, 29]}, "conductivity_over_relaxation_time_by_axis_1e18_per_ohm_m_s": {"a": {"300 K": [0.073, 0.73, 7.2, 46], "600 K": [0.072, 0.66, 6.4, 42], "900 K": [0.33, 0.65, 5.3, 37]}, "c": {"300 K": [0.0021, 0.02, 0.14, 12], "600 K": [0.0058, 0.031, 0.35, 12], "900 K": [0.18, 0.13, 0.71, 12]}}, "undoped_seebeck_coefficient_microvolt_per_K": {"300 K": 127, "600 K": 21, "900 K": -27}, "undoped_seebeck_coefficient_with_scattering_by_density_of_states_microvolt_per_K": {"300 K": -241, "600 K": 2, "900 K": 5}, "undoped_seebeck_coefficient_by_axis_microvolt_per_K": {"a": {"300 K": 375, "600 K": 202, "900 K": 99}, "c": {"300 K": -1132, "600 K": -661, "900 K": -428}}, "undoped_conductivity_over_relaxation_time_1e18_per_ohm_m_s": {"300 K": 1.8e-05, "600 K": 0.02, "900 K": 0.28}, "undoped_conductivity_over_relaxation_time_by_axis_1e18_per_ohm_m_s": {"a": {"300 K": 2.2e-05, "600 K": 0.024, "900 K": 0.32}, "c": {"300 K": 8.8e-06, "600 K": 0.013, "900 K": 0.2}}, "undoped_carriers_of_each_sign_per_cm3": {"300 K": 200000000000000.0, "600 K": 2.3e+17, "900 K": 3.5e+18}, "fermi_level_below_the_valence_band_top_eV": {"300 K": [-0.1, -0.03, 0.05, 0.26], "600 K": [-0.24, -0.12, 0.01, 0.24], "900 K": [-0.31, -0.23, -0.05, 0.21]}, "conductivity_mass_in_electron_masses": {"300 K": [0.57, 0.57, 0.58, 0.82], "600 K": [0.62, 0.63, 0.65, 0.89], "900 K": [0.72, 0.73, 0.75, 0.99]}, "seebeck_mass_in_electron_masses": {"300 K": [1.3, 1.3, 1.1, 1.5], "600 K": [1.1, 1.1, 1.1, 1.4], "900 K": [1.2, 1.2, 1.2, 1.4]}, "highest_power_factor_over_relaxation_time_1e10_W_per_m_K2_s": {"300 K": 8.9, "600 K": 22, "900 K": 39}, "doping_at_that_power_factor_per_cm3": {"300 K": 7e+19, "600 K": 8e+20, "900 K": 7e+20}, "seebeck_coefficient_at_that_power_factor_microvolt_per_K": {"300 K": 167, "600 K": 90, "900 K": 135}, "with_a_coefficient_of_at_least_100_microvolt_per_K": {"highest_power_factor_over_relaxation_time_1e10_W_per_m_K2_s": {"600 K": 22}, "doping_at_that_power_factor_per_cm3": {"600 K": 6e+20}, "seebeck_coefficient_at_that_power_factor_microvolt_per_K": {"600 K": 101}}, "gap_of_these_bands_eV": 0.61}, "structure": {"cell": {"a": 6.101, "c": 12.155}, "sites": [["Hf", "4d", 0, 0.5, 0.25], ["Zr", "2a", 0, 0, 0], ["Ni", "8i", 0.2383, 0.2383, 0.1342], ["Bi", "4c", 0, 0.5, 0], ["Sb", "4e", 0, 0, 0.2621]], "relaxed_in": "r²SCAN", "starting_structure": "a calculated one from the Open Quantum Materials Database"}, "ground_state": {"method": "r²SCAN", "program": "dft", "energy_above_hull_meV_per_atom": 0, "magnetic_order": "none"}, "notes_on_the_results": {"notes": ["The bands are r²SCAN's, corrected by a fit to HSE06's own levels at 47 k-points. Near the edges the fit misses a point that is left out of it by about 7 meV, on average.", "The bands have a gap of 0.61 eV, against a gap of 0.58 eV in r²SCAN with spin–orbit coupling. HSE06 was made self-consistent on a thin k-mesh, which can widen a narrow gap by about 0.05 eV.", "Within 0.3 eV of their top, the valence bands have maxima at the zone-boundary point k = (0.5, 0.5, 0) (2 valleys), at Γ (one valley, 0.17 eV lower) and at a point near k = (0.22, 0, 0.31) (8 valleys, in one spin–orbit branch, 0.22 eV lower). Here k is in the reciprocal axes of the conventional cell. Near the valence band's top the fit misses one of HSE06's own levels by 28 meV, so a valley there may be only the fit's, and the holes' masses and coefficients may be well off. Valleys with a barrier of under 15 meV between them count as one. Where the coupling parts the spins, a valley that is named for a point may lie beside it.", "The undoped crystal's own electrons and holes change the coefficient by 10 μV/K or more up to 10¹⁸ per cm³ at 600 K and up to 10¹⁹ at 900 K, and the second set's often at heavier doping and lower temperature too. Those values hang on the gap, and on giving electrons and holes the same relaxation time.", "The undoped values hang on the gap, and the coefficient above all on the assumption that electrons and holes have the same relaxation time. At 300 and 900 K the two sets disagree even in its sign, so the bands alone don't settle it. At 300 K they hold only for a perfect crystal, since a real one's defects can outnumber so few carriers. At 300 K the coefficient can be tens of μV/K off, since the sums count no state over 18 kT from the Fermi level.", "The values without an axis are for grains of all orientations side by side. It can conduct under 5% as well along c as it does at best, so the coefficient there is of little use, and a few carriers of the other sign can set it.", "The highest power factor is sought among the dopings of 10¹⁷ to 10²¹ per cm³ that give the coefficient the carriers' own sign, and leave the Fermi level within 0.5 eV of the gap. At 600 K its coefficient is under 100 μV/K in size, so the carriers' own conduction of heat would leave a poor thermoelectric."]}, "run_times": {"this_property": ["r²SCAN+SOC single point with band energies, 8 runs (11 atoms, 75 k-points): from 17 s (bands at 5 k-points) to 63 s (bands at 57 k-points) on 16 vCPUs, summing to 5.5 min.", "Gaussian-process model of a hybrid's correction to the bands, 4 runs: 2 s each on 4 vCPUs (Intel Xeon), summing to 8 s.", "HSE06+SOC single point with band energies, 4 runs (11 atoms, 16 k-points, light settings): from 2.6 min (bands at 9 k-points) to 9.4 min (bands at 12 k-points) on 16 vCPUs, summing to 21 min.", "BoltzTraP2, band interpolation and Boltzmann transport (11 atoms, 18 bands, 234 irreducible k-points): 5 s on 4 vCPUs (Intel Xeon).", "BoltzTraP2, band interpolation and search for valleys (11 atoms, 18 bands, 234 irreducible k-points): 3 s on 4 vCPUs (Intel Xeon).", "Together these used 7.0 vCPU-hours."]}}